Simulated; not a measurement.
{"series": "A free film of a compound in the phase monoclinic (P2₁/c) with (111) faces, 2 layers of cations thick, at its crystal's own lattice, bare", "what_changes": "the compound", "about": "These values are gathered from the members' own records, and the series may have further members that aren't given here. A pair of members is compared in the methods that have both. The methods disagree on it if two put it in opposite orders, each by more than any stated margin, and it's otherwise too close to tell if one is within that margin. Signs are counted likewise. A percentage is null where the mean size is within the margin. Agreement between methods doesn't show that they're right.", "quantities": [{"quantity": "the mean surface energy of its two faces, in J/m²", "methods_and_checks": ["Single points, in VASP unless another code is named, on r²SCAN+rVV10 structures that the learned potential PET-MAD searched, at 0 K with static nuclei. One-shot HSE06 is HSE06's energy and levels on r²SCAN+rVV10's orbitals, without self-consistency. r²SCAN+rVV10's bare surface energies, as means over Wulff shapes, against 17 measured on oxides, nearly all by calorimetry on powders: 28% off on average (our mark is 25%), and 7 are too large in size; the changes between them are 79% off (mark 50%), and 37 of 49 go the right way. This missed our marks. The measurements disagree too: monoclinic ZrO2 has 3.45 J/m² by its heat of solution (Radha et al., 2009), and 1.93 by that of adsorbing water (Drazin and Castro, 2015). r²SCAN+rVV10's shifts of the outer atoms, against 18 from diffraction on TiO2, Al2O3, MgO and ZnO: 64% off on average (our mark is 40%), and 12 are too large in size; 16 of 18 have the right sign. This missed our marks. A search with twice the effort, from another seed, found a lower form, by over 0.02 J/m², in 0 of 40 bare films that keep their phase. The largest gain was 0.00 J/m², or 0% of their mean surface energy. The records give the forms so found, but a film with no such start may have missed as much."], "members": [{"member": "HfO2", "r²SCAN+rVV10": 1.682, "r²SCAN": 1.456, "PBEsol": 1.371, "LDA": 1.615, "one-shot HSE06": 1.324, "HSE06": 1.32}, {"member": "ZrO2", "r²SCAN+rVV10": 1.52, "r²SCAN": 1.313, "PBEsol": 1.257, "LDA": 1.493, "one-shot HSE06": 1.221, "HSE06": 1.221}, {"member": "Hf0.5Zr0.5O2", "r²SCAN+rVV10": 1.598, "r²SCAN": 1.381, "PBEsol": 1.312, "LDA": 1.553, "one-shot HSE06": 1.271, "HSE06": 1.269}], "agreement": {"margin": 0.02, "all methods": {"on_each_member's_sign": {"agree": 3, "disagree": 0}, "on_each_pair's_order": {"agree": 3, "disagree": 0}}, "r²SCAN against r²SCAN+rVV10": {"on_each_member's_sign": {"agree": 3, "disagree": 0}, "on_each_pair's_order": {"agree": 3, "disagree": 0}, "mean_difference": -0.217, "mean_absolute_difference_as_percent_of_the_mean_size": 13.5, "mean_absolute_difference_in_changes_between_members_as_percent_of_their_mean_size": 11.7}, "PBEsol against r²SCAN+rVV10": {"on_each_member's_sign": {"agree": 3, "disagree": 0}, "on_each_pair's_order": {"agree": 3, "disagree": 0}, "mean_difference": -0.287, "mean_absolute_difference_as_percent_of_the_mean_size": 17.9, "mean_absolute_difference_in_changes_between_members_as_percent_of_their_mean_size": 29.6}, "LDA against r²SCAN+rVV10": {"on_each_member's_sign": {"agree": 3, "disagree": 0}, "on_each_pair's_order": {"agree": 3, "disagree": 0}, "mean_difference": -0.0463, "mean_absolute_difference_as_percent_of_the_mean_size": 2.9, "mean_absolute_difference_in_changes_between_members_as_percent_of_their_mean_size": 24.7}, "one-shot HSE06 against r²SCAN+rVV10": {"on_each_member's_sign": {"agree": 3, "disagree": 0}, "on_each_pair's_order": {"agree": 3, "disagree": 0}, "mean_difference": -0.328, "mean_absolute_difference_as_percent_of_the_mean_size": 20.5, "mean_absolute_difference_in_changes_between_members_as_percent_of_their_mean_size": 36.4}, "HSE06 against r²SCAN+rVV10": {"on_each_member's_sign": {"agree": 3, "disagree": 0}, "on_each_pair's_order": {"agree": 3, "disagree": 0}, "mean_difference": -0.33, "mean_absolute_difference_as_percent_of_the_mean_size": 20.6, "mean_absolute_difference_in_changes_between_members_as_percent_of_their_mean_size": 38.9}}}, {"quantity": "the film's energy over the compound's usual crystal, in meV per cation", "methods_and_checks": ["Single points, in VASP unless another code is named, on r²SCAN+rVV10 structures that the learned potential PET-MAD searched, at 0 K with static nuclei. One-shot HSE06 is HSE06's energy and levels on r²SCAN+rVV10's orbitals, without self-consistency. r²SCAN+rVV10's bare surface energies, as means over Wulff shapes, against 17 measured on oxides, nearly all by calorimetry on powders: 28% off on average (our mark is 25%), and 7 are too large in size; the changes between them are 79% off (mark 50%), and 37 of 49 go the right way. This missed our marks. The measurements disagree too: monoclinic ZrO2 has 3.45 J/m² by its heat of solution (Radha et al., 2009), and 1.93 by that of adsorbing water (Drazin and Castro, 2015). r²SCAN+rVV10's shifts of the outer atoms, against 18 from diffraction on TiO2, Al2O3, MgO and ZnO: 64% off on average (our mark is 40%), and 12 are too large in size; 16 of 18 have the right sign. This missed our marks. A search with twice the effort, from another seed, found a lower form, by over 0.02 J/m², in 0 of 40 bare films that keep their phase. The largest gain was 0.00 J/m², or 0% of their mean surface energy. The records give the forms so found, but a film with no such start may have missed as much."], "members": [{"member": "HfO2", "r²SCAN+rVV10": 1275.4, "r²SCAN": 1104.1, "PBEsol": 1039.5, "LDA": 1224.9, "one-shot HSE06": 1004.1, "HSE06": 1001.1}, {"member": "ZrO2", "r²SCAN+rVV10": 1171.8, "r²SCAN": 1012.3, "PBEsol": 969.0, "LDA": 1151.4, "one-shot HSE06": 941.8, "HSE06": 941.3}, {"member": "Hf0.5Zr0.5O2", "r²SCAN+rVV10": 1221.2, "r²SCAN": 1055.9, "PBEsol": 1002.9, "LDA": 1186.7, "one-shot HSE06": 971.4, "HSE06": 969.6}], "agreement": {"margin": 3.0, "all methods": {"on_each_member's_sign": {"agree": 3, "disagree": 0}, "on_each_pair's_order": {"agree": 3, "disagree": 0}}, "r²SCAN against r²SCAN+rVV10": {"on_each_member's_sign": {"agree": 3, "disagree": 0}, "on_each_pair's_order": {"agree": 3, "disagree": 0}, "mean_difference": -165.0, "mean_absolute_difference_as_percent_of_the_mean_size": 13.5, "mean_absolute_difference_in_changes_between_members_as_percent_of_their_mean_size": 11.4}, "PBEsol against r²SCAN+rVV10": {"on_each_member's_sign": {"agree": 3, "disagree": 0}, "on_each_pair's_order": {"agree": 3, "disagree": 0}, "mean_difference": -219.0, "mean_absolute_difference_as_percent_of_the_mean_size": 17.9, "mean_absolute_difference_in_changes_between_members_as_percent_of_their_mean_size": 31.9}, "LDA against r²SCAN+rVV10": {"on_each_member's_sign": {"agree": 3, "disagree": 0}, "on_each_pair's_order": {"agree": 3, "disagree": 0}, "mean_difference": -35.1, "mean_absolute_difference_as_percent_of_the_mean_size": 2.9, "mean_absolute_difference_in_changes_between_members_as_percent_of_their_mean_size": 29.1}, "one-shot HSE06 against r²SCAN+rVV10": {"on_each_member's_sign": {"agree": 3, "disagree": 0}, "on_each_pair's_order": {"agree": 3, "disagree": 0}, "mean_difference": -250.0, "mean_absolute_difference_as_percent_of_the_mean_size": 20.5, "mean_absolute_difference_in_changes_between_members_as_percent_of_their_mean_size": 39.9}, "HSE06 against r²SCAN+rVV10": {"on_each_member's_sign": {"agree": 3, "disagree": 0}, "on_each_pair's_order": {"agree": 3, "disagree": 0}, "mean_difference": -252.0, "mean_absolute_difference_as_percent_of_the_mean_size": 20.6, "mean_absolute_difference_in_changes_between_members_as_percent_of_their_mean_size": 42.3}}}, {"quantity": "the film's gap, in eV", "methods_and_checks": ["Single points, in VASP unless another code is named, on r²SCAN+rVV10 structures that the learned potential PET-MAD searched, at 0 K with static nuclei. One-shot HSE06 is HSE06's energy and levels on r²SCAN+rVV10's orbitals, without self-consistency. The crystals' ionisation energies in HSE06, one-shot or self-consistent, against 9 from photoemission on oxides and GaN: 7% off on average (our mark is 10%), and 3 are too large in size; the changes between them are 71% off (mark 50%), and 24 of 27 go the right way. This missed our marks. A search with twice the effort, from another seed, found a lower form, by over 0.02 J/m², in 0 of 40 bare films that keep their phase. The largest gain was 0.00 J/m², or 0% of their mean surface energy. The records give the forms so found, but a film with no such start may have missed as much. One-shot gaps are wider than self-consistent ones by 10% in TiO2, 32% in CeO2, and within 5% of them in our other compounds that had both."], "members": [{"member": "HfO2", "r²SCAN+rVV10": 4.69, "one-shot HSE06": 5.82, "HSE06": 5.69}, {"member": "ZrO2", "r²SCAN+rVV10": 4.39, "one-shot HSE06": 5.58, "HSE06": 5.47}, {"member": "Hf0.5Zr0.5O2", "r²SCAN+rVV10": 4.42, "one-shot HSE06": 5.63, "HSE06": 5.51}], "agreement": {"margin": 0.05, "all methods": {"on_each_member's_sign": {"agree": 3, "disagree": 0}, "on_each_pair's_order": {"agree": 2, "disagree": 0, "too_close_to_tell": 1}}, "one-shot HSE06 against r²SCAN+rVV10": {"on_each_member's_sign": {"agree": 3, "disagree": 0}, "on_each_pair's_order": {"agree": 2, "disagree": 0, "too_close_to_tell": 1}, "mean_difference": 1.18, "mean_absolute_difference_as_percent_of_the_mean_size": 26.1, "mean_absolute_difference_in_changes_between_members_as_percent_of_their_mean_size": 26.7}, "HSE06 against r²SCAN+rVV10": {"on_each_member's_sign": {"agree": 3, "disagree": 0}, "on_each_pair's_order": {"agree": 2, "disagree": 0, "too_close_to_tell": 1}, "mean_difference": 1.06, "mean_absolute_difference_as_percent_of_the_mean_size": 23.5, "mean_absolute_difference_in_changes_between_members_as_percent_of_their_mean_size": 30.0}}}, {"quantity": "the crystal's ionisation energy through the film's faces, as their mean, in eV", "methods_and_checks": ["Single points, in VASP unless another code is named, on r²SCAN+rVV10 structures that the learned potential PET-MAD searched, at 0 K with static nuclei. One-shot HSE06 is HSE06's energy and levels on r²SCAN+rVV10's orbitals, without self-consistency. The crystals' ionisation energies in HSE06, one-shot or self-consistent, against 9 from photoemission on oxides and GaN: 7% off on average (our mark is 10%), and 3 are too large in size; the changes between them are 71% off (mark 50%), and 24 of 27 go the right way. This missed our marks. A search with twice the effort, from another seed, found a lower form, by over 0.02 J/m², in 0 of 40 bare films that keep their phase. The largest gain was 0.00 J/m², or 0% of their mean surface energy. The records give the forms so found, but a film with no such start may have missed as much. One-shot gaps are wider than self-consistent ones by 10% in TiO2, 32% in CeO2, and within 5% of them in our other compounds that had both."], "members": [{"member": "HfO2", "r²SCAN+rVV10": 7.34, "one-shot HSE06": 8.08, "HSE06": 8.05}, {"member": "ZrO2", "r²SCAN+rVV10": 7.19, "one-shot HSE06": 7.93, "HSE06": 7.9}, {"member": "Hf0.5Zr0.5O2", "r²SCAN+rVV10": 7.26, "one-shot HSE06": 8.0, "HSE06": 7.97}], "agreement": {"margin": 0.05, "all methods": {"on_each_member's_sign": {"agree": 3, "disagree": 0}, "on_each_pair's_order": {"agree": 3, "disagree": 0}}, "one-shot HSE06 against r²SCAN+rVV10": {"on_each_member's_sign": {"agree": 3, "disagree": 0}, "on_each_pair's_order": {"agree": 3, "disagree": 0}, "mean_difference": 0.74, "mean_absolute_difference_as_percent_of_the_mean_size": 10.2, "mean_absolute_difference_in_changes_between_members_as_percent_of_their_mean_size": 0.0}, "HSE06 against r²SCAN+rVV10": {"on_each_member's_sign": {"agree": 3, "disagree": 0}, "on_each_pair's_order": {"agree": 3, "disagree": 0}, "mean_difference": 0.71, "mean_absolute_difference_as_percent_of_the_mean_size": 9.8, "mean_absolute_difference_in_changes_between_members_as_percent_of_their_mean_size": 0.0}}}, {"quantity": "the mean surface stress, in N/m", "methods_and_checks": ["Single points, in VASP unless another code is named, on r²SCAN+rVV10 structures that the learned potential PET-MAD searched, at 0 K with static nuclei. One-shot HSE06 is HSE06's energy and levels on r²SCAN+rVV10's orbitals, without self-consistency. It hasn't been checked against measurements. A search with twice the effort, from another seed, found a lower form, by over 0.02 J/m², in 0 of 40 bare films that keep their phase. The largest gain was 0.00 J/m², or 0% of their mean surface energy. The records give the forms so found, but a film with no such start may have missed as much."], "members": [{"member": "HfO2", "r²SCAN+rVV10": 3.79}, {"member": "ZrO2", "r²SCAN+rVV10": 3.41}, {"member": "Hf0.5Zr0.5O2", "r²SCAN+rVV10": 3.6}]}]}